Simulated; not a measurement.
{"formula": "Rb2Ca3Br8", "space_group": "C2/m", "property": "band gap under pressure", "method": {"name": "r²SCAN+rVV10, from cells of slightly less and more volume with the shape and atoms relaxed, at 0 K", "program": "dft", "known_error": "In our tests of r²SCAN on nine mostly stiff crystals without moments, the gap's dE/d ln V was on average 1.0 eV from the measured one and its dE/dP 7 meV per GPa, though a soft crystal's error per GPa can be many times that."}, "notes": ["The remaining notes are on the crystal's structure and ground state.", "The gap of a halide in r²SCAN+rVV10 is typically 25 to 35% too narrow, by our tests."], "structure": {"cell": {"a": 16.316, "b": 8.558, "c": 7.377, "beta": 108.25}, "sites": [["Rb", "4i", 0.2649, 0, 0.8333], ["Ca", "2a", 0, 0, 0], ["Ca", "4h", 0, 0.2592, 0.5], ["Br", "4i", 0.1012, 0, 0.4039], ["Br", "4i", 0.3867, 0, 0.5426], ["Br", "8j", 0.103, 0.2322, 0.8949]], "relaxed_in": "r²SCAN+rVV10", "starting_structure": "a calculated one from the Alexandria database"}, "values": {"gap_slope_with_pressure_meV_per_GPa": 164, "gap_slope_with_log_volume_eV": -2.53, "least_direct_gap_slope_with_log_volume_eV": -1.84, "hydrostatic_bulk_modulus_GPa": 15.5}, "ground_state": {"method": "r²SCAN+rVV10", "program": "dft", "energy_above_hull_meV_per_atom": 30, "band_gap_eV": 5.13, "magnetic_order": "none"}, "notes_on_the_results": {"notes": ["With 2% less and more volume (steps of 0.02 in ln V), and the shape and atoms relaxed, the pressure changes by +0.32 and −0.30 GPa, which is a bulk modulus of 15.5 GPa. Each 1% of volume changes a by 0.45%, b by 0.40% and c by 0.18%, and the angles too.", "The r²SCAN+rVV10 gap changes by +51 meV when squeezed and by −51 meV when stretched, so dE/d ln V is −2.53 eV and dE/dP is 163.8 meV per GPa.", "The least direct gap changes by +35 meV when squeezed and by −39 meV when stretched, so its dE/d ln V is −1.84 eV and its dE/dP is 119.1 meV per GPa."]}, "run_times": {"this_property": ["r²SCAN+rVV10 relaxation in a fixed cell, 7 runs (13 atoms, 84 k-points): from 11 s (3 steps) to 26 s (4 steps) on 16 vCPUs (Intel Xeon), summing to 2.0 min.", "r²SCAN+rVV10 single point with band energies, 3 runs (13 atoms, 24 k-points, bands at 33 k-points): 8 to 10 s each on 16 vCPUs (Intel Xeon), summing to 28 s.", "Together these used 40 vCPU-minutes."]}}